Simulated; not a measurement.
{"formula": "Sc2GeTe4", "space_group": "C2/m", "property": "point defect", "of": {"defect": "Mg on Sc's site"}, "method": {"name": "r²SCAN+rVV10 supercell at one k-point, searched from several starting structures in PBEsol, corrected for its size, and set against HSE06's band edges", "program": "VASP 6.6.1, with our DFT code for the band edges and the permittivity, and pydefect 0.10.1 for the correction", "known_error": "Twenty-four acceptors' levels were 0.26 eV from measured ones on average, and mostly too deep; formation energies were 0.5 eV off for Schottky and Frenkel pairs, nearly all in halides, and a like calculation of neutral oxygen vacancies was 0.8 eV off."}, "notes": ["Charges from +1 to −1 were calculated, in a supercell of 56 atoms whose images lie 11.0 Å apart. There, at one mean-value k-point, away from Γ, VASP relaxed eight defect structures with PBEsol, and then, with r²SCAN+rVV10, the best at each charge that the defect held. A relaxation stops, often at its first step in the second functional, once it is predicted to gain under 4 meV more in the first or 8 meV in the second, and that gain is counted. One that runs out of steps may have up to 50 meV left. The size correction (after Kumagai and Oba) uses a static permittivity of 24 to 72 by axis.", "Only the nearest neighbours are listed, so longer bonds may be left out.", "The remaining notes are on the crystal's structure and ground state.", "With spin–orbit coupling a gap in r²SCAN+rVV10 is usually too narrow, so it needn't be nearer the real one than the gap without."], "caution": "Some of these results are doubtful; see the notes after them.", "structure": {"cell": {"a": 15.418, "b": 4.139, "c": 7.21, "beta": 116.27}, "sites": [["Sc", "4i", 0.2596, 0, 0.2782], ["Ge", "2a", 0, 0, 0], ["Te", "4i", 0.1211, 0, 0.4554], ["Te", "4i", 0.3653, 0, 0.0242]], "relaxed_in": "r²SCAN+rVV10", "starting_structure": "a calculated one from the Alexandria database"}, "values": {"host_band_gap_eV": 0.8, "stable_charges": [0, -1], "transition_levels": [{"charges": "0/-1", "above_valence_band_eV": 0.0, "below_conduction_band_eV": 0.8, "kind": "shallow acceptor"}], "formation_energy_with_fermi_level_at_valence_band_top_eV": {"0": 0.41, "-1": 0.41}, "formation_energy_with_fermi_level_in_mid_gap_eV": 0.01, "growth_for_these_energies": {"favours_the_defect": "most", "chemical_potentials_from_elements_at_0_K_eV": {"Mg": -1.97, "Sc": -3.47}, "in_equilibrium_with": ["the phases into which the crystal would decompose, in its place", "solid Sc₂Te₃ from the Materials Project", "solid MgTe from the Materials Project", "solid MgTe₂ from the Materials Project"]}}, "ground_state": {"method": "r²SCAN+rVV10", "program": "our DFT code", "energy_above_hull_meV_per_atom": 52, "magnetic_order": "none"}, "notes_on_the_results": {"notes": ["Aligned by the mean electrostatic potential, HSE06's valence-band top lies 0.12 eV below r²SCAN+rVV10's, and its conduction-band bottom 0.21 eV above r²SCAN+rVV10's, whose gap is 0.47 eV with the supercell's settings. These values leave out spin–orbit coupling, which narrows the ground state's gap by 0.12 eV. Unless it is said below, a deep level stays put while those edges move, so its depth changes by that edge's shift.", "The level (0/−1) is shallow: no deeper state of its hole was found by a search that began in PBEsol, and a hydrogen-like model with a calculated band mass of 0.59 free-electron masses binds it by under 0.01 eV.", "At a charge of −1, it has 6 Te at 2.87 to 3.08 Å, where Sc had 6 Te at 2.87 to 3.00 Å.", "These energies put the crystal 52 meV per atom above its competing phases of other formulas, so it is taken as level with them, which narrows the chemical potentials' range or fixes them.", "With the Fermi level less than 0.39 eV below the conduction-band bottom its energy is below zero, so it would form until it had pushed the Fermi level back. No growth is in equilibrium with so unstable a crystal. Its own atoms' chemical potentials are on average 0.05 eV higher than those that are used, and one element's may be many times that, which would shift the formation energies, but not the levels.", "The remaining notes are on the crystal's structure and ground state.", "In r²SCAN+rVV10, a gap as narrow as this crystal's is often half the real one, or less."]}, "run_times": {"this_property": ["Our DFT code, r²SCAN single point, 2 runs (7 atoms): 8 s (48 k-points) and 14 s (200 k-points) on 4 vCPUs.", "Our DFT code, r²SCAN single point with band energies, 3 runs (7 atoms, 135 k-points): from 15 s (bands at 205 k-points) to 39 s (bands at 52 k-points) on 4 vCPUs, summing to 74 s.", "Our DFT code, HSE06 single point with band energies (7 atoms, 80 k-points, bands at 5 k-points): 1.9 min on 16 vCPUs (AMD EPYC).", "Our DFT code, r²SCAN single point with band energies (7 atoms, 108 k-points, bands at 4 k-points): 11 s on 4 vCPUs (AMD EPYC).", "Our DFT code, r²SCAN DFPT Γ-point phonons, permittivity and Born charges with their ground state (7 atoms, 135 k-points, 525-point k-mesh for the density and further k-points of its own for the field's response): 1.7 min on 16 vCPUs (Intel Xeon).", "pydefect, finite-size charge corrections, 7 runs: 2 to 3 s each on 4 vCPUs (AMD EPYC), summing to 17 s.", "Its runs, timed or not, include those on the perfect crystal, and any on an element, but not those behind its hull of competing phases."]}}